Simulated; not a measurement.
{"formula": "NaCa2IO6", "space_group": "P2_1/c", "property": "point defect", "of": {"defect": "Ca vacancy"}, "method": {"name": "HSE06 supercell at one k-point, with the atoms held where r²SCAN left them after a search in PBEsol, and corrected for its size", "program": "VASP 6.6.1, with our DFT code for the band gap and the permittivities, and pydefect 0.10.1 for the correction", "known_error": "This sort of defect wasn't checked systematically, but donors' levels deeper than 0.1 eV were 0.3 eV from measured ones on average, and anion vacancies' 0.5 eV; it binds localised holes less deeply than our study in r²SCAN, by up to 2 eV in the widest gaps."}, "notes": ["Charges from +4 to −2 were calculated, in a supercell of 80 atoms whose images lie 11.0 Å apart. There, at one mean-value k-point, away from Γ, VASP relaxed 56 defect structures with PBEsol, and then, with r²SCAN, the best at each charge that the defect held. A relaxation stops, often at its first step in the second functional, once it is predicted to gain under 4 meV more in the first or 8 meV in the second, and that gain is counted. One that runs out of steps may have up to 50 meV left. The size correction (after Kumagai and Oba) uses a static permittivity of 8.8 to 12.4 by axis.", "VASP then ran HSE06 on seven of the defect's structures and on the perfect cell, with the atoms held. Those are the states that were stable in r²SCAN or might become so, and the hybrid hasn't tested any other charge. The valence-band top is the perfect cell's highest level, moved by r²SCAN's step from its k-point to the true top, and the gap of 4.9 eV is HSE06's by our DFT code. These values leave out spin–orbit coupling, which hardly changes the ground state's gap.", "Only the nearest neighbours are listed, so longer bonds may be left out.", "The remaining notes are on the crystal's structure and ground state.", "The gap in r²SCAN is typically 20 to 30% too narrow, by our tests."], "caution": "Some of these results are doubtful; see the notes after them.", "values": {"host_band_gap_eV": 4.89, "stable_charges": null, "transition_levels": [{"charges": "+3/+2", "above_valence_band_eV": 0.14, "below_conduction_band_eV": 4.75}, {"charges": "+2/+1", "above_valence_band_eV": 0.86, "below_conduction_band_eV": 4.03}, {"charges": "+1/0", "above_valence_band_eV": null, "below_conduction_band_eV": null}, {"charges": "0/-2", "above_valence_band_eV": null, "below_conduction_band_eV": null}]}, "structure": {"cell": {"a": 5.517, "b": 5.797, "c": 9.566, "beta": 124.07}, "sites": [["Na", "2a", 0, 0, 0], ["Ca", "4e", 0.2246, 0.0593, 0.7436], ["I", "2d", 0.5, 0, 0.5], ["O", "4e", 0.1769, 0.1749, 0.4543], ["O", "4e", 0.2636, 0.7333, 0.4276], ["O", "4e", 0.3933, 0.0565, 0.2789]], "relaxed_in": "r²SCAN", "starting_structure": "a calculated one from the Materials Project"}, "ground_state": {"method": "r²SCAN", "program": "our DFT code", "energy_above_hull_meV_per_atom": 0, "magnetic_order": "none"}, "notes_on_the_results": {"notes": ["The study in r²SCAN has these doubts. The closed shell at a charge of 0 came out unstable beside a stable open one, from whose structure it wasn't started. So a lower form or spin of it may have been missed, and its energy and levels aren't settled. By this method a hole also traps itself in the perfect crystal, by 0.91 eV, so no more than the rest of its depth binds it to the defect. The hybrid ran only on its structures, so a level beside a charge of 0 isn't settled here either.", "As the Fermi level rises through the gap, the defect's charge seems to go from +3 to +2, then +1, then 0, then −2. (+3/+2) lies 0.14 eV above the valence-band top and 4.75 eV below the conduction-band bottom. (+2/+1) lies 0.86 eV above the valence-band top and 4.03 eV below the conduction-band bottom. (+1/0) isn't settled, and came out 1.33 eV above the valence-band top and 3.56 eV below the conduction-band bottom. (0/−2) isn't settled, and came out 1.54 eV above the valence-band top and 3.35 eV below the conduction-band bottom. It takes more than one electron at once, but there the charge −1 lies 0.00 eV higher, so near that a negative U isn't shown.", "Counting from the valence-band top, the study from r²SCAN's energies, in the same gap, has (+3/+2) at 0.37 eV; (+2/+1) at 0.79 eV; (+1/−1) unsettled at 1.02 eV; (−1/−2) at 2.20 eV. That study's energy at a charge of −1 isn't plain r²SCAN's, whose self-interaction tends to spread a carrier. The trapped hole's energy is taken from its orbital, as calculated in the same structure without that carrier. Not all of that study's levels are settled.", "At a charge of −2, its 7 nearest O (at first 2.33 to 2.71 Å away) move by 0.1 to 0.3 Å outwards. At a charge of 0, one O atom nearby moves 2.5 Å, and then has 1 O at 1.48 Å, while 3 other O atoms move 1.8 to 2.4 Å. At a charge of +1, with one unpaired electron and 95% of the atoms' spin on two O, one O atom nearby moves 1.0 Å, and then has 1 O at 1.31 Å, while 3 other O atoms move 0.6 to 0.8 Å towards the site. At a charge of +2, one O atom nearby moves 3.2 Å, into the empty site, and then has 2 O at 1.44 Å. At a charge of +3, with one unpaired electron and 67% of the atoms' spin on one O, one O atom nearby moves 3.2 Å, into the empty site, and then has 2 O at 1.44 Å.", "At a charge of +3, HSE06 leaves a force of 1.7 eV/Å, net of any in the perfect cell, on an atom, so that state might gain up to some tenths of an eV by relaxing. With self-interaction taken out, the study in r²SCAN traps a hole 2.20 eV from the valence-band top, at a charge of −1. Methods can differ by half an eV or more on such a carrier, even on one structure.", "At a charge of +2 at least one starting structure didn't settle, or rearranged the whole cell, and is left out. At a charge of 0 or above, the vacancy's holes can bond the anions around it in many ways. So further starting structures brought those anions together, or moved one towards the empty site. The most promising new structures, if any, were also relaxed in r²SCAN, and count where it finds them clearly lower. A still lower one isn't ruled out. That near the valence-band top, and at so high a charge, (+3/+2) may not lie in the gap at all, given the error of the correction for the cell's size.", "In the study in r²SCAN, the last hole at a charge of +3 and +2 is bound hardly more deeply, if at all, than one that traps itself in the perfect crystal, which gains 0.91 eV with its self-interaction avoided. So it may belong or pass to the host, and those charges may not be stable. HSE06 often makes so wide a gap too narrow, by a few tenths of an eV or, in the widest, by over 2 eV, so levels may lie further from one edge or both than is given, and one just inside the true gap may be missed."]}, "run_times": {"this_property": ["Our DFT code, r²SCAN single point (20 atoms, 36 k-points): 14 s on 4 vCPUs (Intel Xeon).", "Our DFT code, HSE06 single point with band energies (20 atoms, 24 k-points, bands at 3 k-points): 67 s on 16 vCPUs (Intel Xeon).", "Our DFT code, r²SCAN single point with band energies (20 atoms, 72 k-points, bands at 4 k-points): 19 s on 4 vCPUs (Intel Xeon).", "Our DFT code, r²SCAN DFPT Γ-point phonons, permittivity and Born charges with their ground state (20 atoms, 36 k-points, further k-points of its own for the field's response): 41 s on 16 vCPUs (AMD EPYC).", "pydefect, finite-size charge corrections, 58 runs: 1 to 4 s each on 4 vCPUs, summing to 2.4 min.", "Its runs, timed or not, include those on the perfect crystal, and the semilocal search for the defect's structures."]}}